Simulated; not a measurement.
{"formula": "Sr2FeRuO6", "space_group": "Fm-3m", "property": "band gap", "method": {"name": "HSE06, without phonons or spin–orbit coupling", "program": "dft", "known_error": "In our tests on 44 magnetic insulators of 3d metals, HSE06 missed the measured gap, mostly an edge of absorption, by 0.7 eV on average, and was usually too wide."}, "notes": ["Whether the gap is direct is judged in the zone of the magnetic cell, which is twice as large as the crystal's primitive cell and folds its bands.", "An atomic sphere holds only a third to three quarters of a 4d or 5d ion's spin.", "The remaining notes are on the crystal's structure and ground state.", "r²SCAN+U can choose the wrong magnetic order, or give one to a crystal that really has none."], "caution": "Some of these results are doubtful; see the notes after them.", "values": {"band_gap_eV": 2.31, "gap_type": "indirect", "least_direct_gap_eV": 2.37, "sizes_of_the_largest_moments_within_atomic_spheres_μB": {"Fe": 3.97, "Ru": 1.61, "O": 0.18}}, "structure": {"cell": {"a": 7.853}, "sites": [["Sr", "8c", 0.25, 0.25, 0.25], ["Fe", "4a", 0, 0, 0], ["Ru", "4b", 0.5, 0.5, 0.5], ["O", "24e", 0.253, 0, 0]], "relaxed_in": "r²SCAN+U (U = 2.5 eV on Fe)", "starting_structure": "a calculated one from the Materials Project"}, "ground_state": {"method": "r²SCAN+U", "program": "dft", "energy_above_hull_meV_per_atom": 0, "band_gap_eV": 1.09, "magnetic_order": "antiferromagnetic"}, "notes_on_the_results": {"notes": ["HSE06 can hold up moments and open a false gap in a compound of a 4d or 5d metal that is really a metal, as many ruthenates and molybdates are.", "The remaining notes are on the crystal's structure and ground state.", "In its magnetic order, a distortion shifts atoms by up to 0.03 Å, which is averaged out in the structure that is given.", "The ground state leaves out spin–orbit coupling, which is strong on Ru, and can change or remove the moments, and with them the order and any gap."]}, "run_times": {"this_property": ["HSE06 single point (20 atoms, 32 k-points, spin-polarised): 40 s on 16 vCPUs (AMD EPYC)."]}}